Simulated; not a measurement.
{"formula": "Pd7CuAs2", "space_group": "I4/mmm", "property": "relaxed structure and formation energy", "method": {"name": "r²SCAN", "program": "dft", "known_error": "On compounds other than oxides and halides in our tests, it missed measured formation enthalpies by 0.06 eV per atom and volumes by 1.6% on average. Its competing phases and elements may have used any of our builds. Put on one zero, their energies agreed within 0.13 meV per atom in nine of ten, but about one magnetic run in fifty ended in another state."}, "notes": ["A learned potential took the relaxation's first steps, and DFT finished it. No distortion of lower symmetry was looked for, except any that an order of spins or orbitals brings, so the crystal may be unstable against one.", "The hull is built from a list of measured and predicted phases of these elements, in the same method. Most of those were relaxed by a learned potential and then loosely by DFT, which in a few left the potential's cell as it was.", "In our tests the cohesive energies of 22 transition metals missed by 0.4 eV per atom on average, and a compound carries its elements' errors in proportion.", "The states at the Fermi level are averaged over about 0.1 eV.", "A label such as Pd1 counts that element's sites, in the structure's order.", "The formation energy is relative to fcc Pd (ferromagnetic in r²SCAN, unlike the real metal; the moments lower that metal by about 10 meV per Pd atom), fcc Cu and black As (not its usual form).", "Our list of phases has no other structure of this formula, so none was compared."], "values": {"formation_energy_eV_per_atom": -0.277, "energy_above_hull_meV_per_atom": 42, "cohesive_energy_eV_per_atom": 4.11, "band_gap_eV": 0.0, "states_at_fermi_level_per_eV_per_atom": 0.39, "unenhanced_sommerfeld_coefficient_mJ_per_K2_per_mol_of_atoms": 0.92, "density_g_per_cm3": 10.14, "volume_Å3_per_atom": 15.69, "magnetic_order": "none", "dimensions_of_bonding": 3, "is_polar": false, "nearest_neighbours_Å": {"Pd–As": 2.47, "Pd–Cu": 2.74, "Pd–Pd": 2.74}, "neighbours": {"Pd1": "8 Pd at 2.74 Å and 4 Cu at 2.81 Å [cuboctahedron]", "Pd2": "4 As at 2.56 Å and 6 Pd (4 at 2.81 and 2 at 3.08 Å) [PdAs₄ tetrahedron, angles 102 to 113°]", "Pd3": "2 As at 2.47 Å (107° apart), 7 Pd (2 at 2.74, 4 at 2.81 and 1 at 3.08 Å) and 2 Cu at 2.74 Å", "Cu": "12 Pd (8 at 2.74 and 4 at 2.81 Å) [cuboctahedron]", "As": "8 Pd (4 at 2.47 and 4 at 2.56 Å) [AsPd₈ cube]"}, "shortest_distances_of_other_pairs_Å": {"Cu–Cu": 3.97}, "lowest_mixture_of_other_formulas": [{"formula": "Pd3As", "space_group": "I-4", "share_of_atoms": 0.8, "formation_energy_eV_per_atom": -0.368, "structure_is_from": "the Materials Project"}, {"formula": "PdCu", "space_group": "Pm-3m", "share_of_atoms": 0.2, "formation_energy_eV_per_atom": -0.124, "structure_is_from": "the Materials Project"}], "energy_above_that_mixture_meV_per_atom": 42}, "structure": {"cell": {"a": 3.973, "c": 19.873}, "sites": [["Pd", "2a", 0, 0, 0], ["Pd", "4d", 0, 0.5, 0.25], ["Pd", "8g", 0, 0.5, 0.0952], ["Cu", "2b", 0, 0, 0.5], ["As", "4e", 0, 0, 0.1687]], "relaxed_in": "r²SCAN", "before_relaxation": {"source": "a calculated one from the Alexandria database", "space_group": "I4/mmm", "cell": {"a": 4.021, "c": 20.044}, "sites": [["Pd", "2a", 0, 0, 0], ["Pd", "4d", 0, 0.5, 0.25], ["Pd", "8g", 0, 0.5, 0.0957], ["Cu", "2b", 0, 0, 0.5], ["As", "4e", 0, 0, 0.169]]}}, "notes_on_the_results": {"notes": ["Through its 4 As, Pd2 shares edges with 6 Pd, and corners with 16 Pd (Pd–As–Pd 102 to 177°). Through its 2 As, Pd3 shares an edge with 1 Pd, and corners with 12 Pd (Pd–As–Pd 69 to 177°). That count leaves out Cu.", "No lower state came from starting with parallel spins."]}, "run_times": {"relaxation_and_ground_state": ["The learned potential PET-MAD, first guess at the structure, which DFT may not use (10 atoms): 16 s on 4 vCPUs (AMD EPYC).", "r²SCAN single point, 5 runs (10 atoms): from 8 s (64 k-points, spin-polarised) to 20 s (675 k-points) on 4 vCPUs (AMD EPYC), summing to 63 s.", "r²SCAN relaxation (10 atoms, 256 k-points, 5 steps): 23 s on 4 vCPUs (AMD EPYC).", "r²SCAN relaxation (10 atoms, 675 k-points, 4 steps): 12 s on 16 vCPUs (AMD EPYC).", "r²SCAN single point with band energies (10 atoms, 288 k-points, bands at 157 k-points): 10 s on 16 vCPUs (AMD EPYC).", "Together these used 13 vCPU-minutes."]}}